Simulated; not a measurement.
{"formula": "La4As2PSe", "space_group": "P2/m", "property": "Bader charges", "method": {"name": "r²SCAN+rVV10, with Bader's analysis of the density", "program": "our DFT code", "known_error": "In our tests on over 100 crystals, our DFT code's and VASP's mean charges of an element differed by 0.01 e in the median, and by about 0.3 e at most, in perchlorates, where our DFT code's match a calculation with all the electrons."}, "notes": ["A Bader charge is not an oxidation state: in a salt it's usually smaller, and in an alloy it also counts how the atoms share the space.", "Our own script averages the atoms' charges, and gives any maximum of the density on a bond between two like atoms of a non-metal or metalloid to those atoms.", "Electrons between the atoms, as in an electride, count as an atom's unless the density has a maximum there."], "structure": {"cell": {"a": 7.482, "b": 4.326, "c": 7.5, "beta": 109.44}, "sites": [["La", "2m", 0.2516, 0, 0.7561], ["La", "2n", 0.2467, 0.5, 0.2425], ["As", "1a", 0, 0, 0], ["As", "1f", 0, 0.5, 0.5], ["P", "1e", 0.5, 0.5, 0], ["Se", "1g", 0.5, 0, 0.5]], "relaxed_in": "r²SCAN+rVV10", "starting_structure": "a calculated one from the Alexandria database"}, "values": {"mean_charges_e": {"La": 1.66, "As": -1.72, "P": -1.79, "Se": -1.4}, "mean_basin_volumes_Å3": {"La": 22.9, "As": 35.0, "P": 33.7, "Se": 33.5}}, "ground_state": {"method": "r²SCAN+rVV10", "program": "our DFT code", "energy_above_hull_meV_per_atom": 6, "magnetic_order": "none"}, "run_times": {"this_property": ["Our DFT code, r²SCAN+rVV10 single point with Bader charges (8 atoms, 384 k-points): 21 s on 16 vCPUs (AMD EPYC)."]}}